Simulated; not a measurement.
{"property": "XPS core-level shifts at a defect", "host": "monoclinic HfO₂", "formula": "HfO2", "space_group": "P2_1/c", "defect": "Mg on a site of Hf next to Y on a site of Hf", "symbol": "Mg_Hf–Y_Hf(-1)", "charge": -1, "series": ["Core-level shifts of Mg in monoclinic HfO₂", "Core-level shifts of Y in monoclinic HfO₂", "Core-level shifts of the host's atoms around a guest on a site of Hf next to Y on a site of Hf in monoclinic HfO₂"], "method": "Every value is calculated by DFT, and not measured, in the plane-wave PAW program VASP 6.6.1. The cell has 144 sites, on a lattice from r²SCAN in our DFT code, with one mean-value k-point, a cutoff of 410 eV and the PAW files Hf_sv_GW, Mg_GW, O and Y_sv. The start is the lowest state of this charge in an earlier search of many sites, shapes and spins, in r²SCAN and HSE06. Its relaxation is in the meta-GGA r²SCAN, as a closed shell. That state's bonds, charges and core levels are used to choose at most three atoms, within 5.5 Å of the defect. On that structure, r²SCAN, the screened hybrid HSE06 and the GGA PBEsol give each one's binding energy as the difference of two total energies (ΔSCF), without and with a whole core hole. Its electron leaves the cell, the valence electrons relax, and the atoms and the other core electrons are held. The hole has no spin, and there is no spin–orbit coupling. Such an energy holds a constant of the PAW file, so only its shift is given, from a reference in the same supercell. Our own code aligns each cell with the perfect one by its far atoms' core levels, and takes out the potential of a charged defect's images, as Kumagai and Oba's point charges (Phys. Rev. B 89, 195205) in the crystal's calculated static permittivity. Bader charges are from critic2, with the smooth valence density summed in the whole density's basins, so they can differ from all-electron ones. The warm-ups start from neutral atoms' density, which in a charged cell draws a harmless warning from VASP's mixer (BRMIX).", "definitions": "A positive shift is to a higher binding energy. It's that between two peaks of one sample, with one Fermi level, in the limit of few defects. A defect that moves the Fermi level also moves all the peaks together, which isn't counted. A charged defect's own potential is counted, with no screening by free carriers or by a nearby defect of the other sign. The initial-state part is from the Kohn–Sham core level in the ground state, and the screening part is the rest, which is negative where the electrons screen the hole better than at the reference. The final state is the one that an SCF with a closed shell reached, and there are no satellites, widths or intensities. Few atoms lie beside a dilute defect, so a shift doesn't show that its peak could be seen. A small v is a vacancy.", "lab_check": "This method missed its lab check, whose mark was a mean miss of 25%. On 36 shifts of a host's atom with one or two known bonds changed, r²SCAN's mean miss was 0.63 eV, or 56% of the measured shifts' mean size (59% in HSE06 and 52% in PBEsol). Of the 34 that were measured at 0.3 eV or more, it gave 33 the right sign and 1 almost no shift, but it gave the smaller shift of Si–H in silicon the wrong sign. All are lines of O, C, Si, Ge or As, so no metal's line was checked, and none was measured at a lone defect in a bulk crystal. They are of the same bond at a surface, at an interface or in a film, where its strain, screening and charge differ. Our shift was too large in 13 of the 14 where our defect was charged (mostly O–H), and too small in 15 of the 22 where it was neutral. On 6 shifts between two forms of a guest, mostly in heavily doped or implanted samples, r²SCAN's mean miss was 2.55 eV (89%), with every sign right. Most of that miss is from two shifts in SiO₂ between forms of opposite charge, which it made about 2.5 times too large.", "known_error": "In our tests in r²SCAN, a cell about twice as large moved 35 shifts at 16 charged defects by a mean 0.02 eV (1.5% of their mean size) and at most 0.08, and 12 shifts at 6 neutral ones by a mean 0.04 eV (6%) and at most 0.15, at a deep defect in silicon. A cutoff of 600 eV with harder PAW files for the light elements moved 20 shifts by a mean 0.01 eV (0.7%). Like atoms' core levels in the perfect cells differ by up to 0.04 eV, and mostly by under 0.01, so a shift of under 0.1 eV means little. Searching 61 defects again, with three times the random moves, found a lower state at 7 of their 183 stable charges (4%).", "notes": ["In our test on one pair of gas molecules, the frozen core of this PAW file for Mg made the Mg 2p shift 13% larger than all-electron ΔSCF's in PySCF."], "lines": [{"line": "Mg 2p", "atom": "Mg1", "which": "the defect's own Mg", "neighbours_in_r²SCAN": "7 O at 2.03 to 2.29 Å", "Bader_charge_in_r²SCAN_e": 1.71, "against": "the line of Mg_Hf(-2) in the same crystal", "shift_eV": {"r²SCAN": 0.48, "HSE06": 0.51, "PBEsol": 0.44}, "agreement_between_methods": "The three methods agree on the sign. They span 0.07 eV, or 15% of their mean size.", "parts_in_r²SCAN_eV": {"initial_state": 0.48, "screening": 0.0}, "alignment_and_images_included_in_r²SCAN_eV": 0.16, "reference_sites_in_r²SCAN": [{"neighbours": "7 O at 2.01 to 2.49 Å", "Bader_charge_e": 1.71}]}, {"line": "Y 3d", "atom": "Y2", "which": "the defect's own Y", "neighbours_in_r²SCAN": "7 O at 2.17 to 2.85 Å", "Bader_charge_in_r²SCAN_e": 2.22, "against": "the line of Y_Hf(-1) in the same crystal", "shift_eV": {"r²SCAN": 0.33, "HSE06": 0.36, "PBEsol": 0.32}, "agreement_between_methods": "The three methods agree on the sign. They span 0.04 eV, or 12% of their mean size.", "parts_in_r²SCAN_eV": {"initial_state": 0.36, "screening": -0.03}, "alignment_and_images_included_in_r²SCAN_eV": -0.08, "reference_sites_in_r²SCAN": [{"neighbours": "7 O at 2.16 to 2.35 Å", "Bader_charge_e": 2.23}]}, {"line": "O 1s", "atom": "O5", "which": "the O whose bonds the defect changes most, or one of several such, which is on or near a site of its own, 2.1 Å from the nearest part of the defect", "neighbours_in_r²SCAN": "1 O at 1.50 Å, 1 Mg at 2.08 Å, 1 Hf at 2.21 Å and 1 Y at 2.85 Å", "Bader_charge_in_r²SCAN_e": -0.75, "against": "the line of O on the same kind of site in the perfect crystal", "note": "With the hole the lowest empty level lies only 0.18 eV in r²SCAN and 0.10 eV in PBEsol above the highest filled one, at this k-point, and the far atoms feel only part of the charge that they do of a hole in the perfect crystal (58% in PBEsol). So some charge may have fallen towards that hole, or another final state may lie close by, and this shift is less sure.", "shift_eV": {"r²SCAN": 2.02, "HSE06": 2.17, "PBEsol": 1.84}, "shift_from_the_mean_line_of_all_its_sites_eV": {"r²SCAN": 1.77, "HSE06": 1.91, "PBEsol": 1.61}, "agreement_between_methods": "The three methods agree on the sign. They span 0.33 eV, or 16% of their mean size.", "parts_in_r²SCAN_eV": {"initial_state": 1.9, "screening": 0.12}, "alignment_and_images_included_in_r²SCAN_eV": -0.31, "reference_sites_in_r²SCAN": [{"share": 0.5, "neighbours": "4 Hf at 2.14 to 2.25 Å", "Bader_charge_e": -1.35, "shift_from_the_mean_eV": 0.24}, {"is_this_atom's": true, "share": 0.5, "neighbours": "3 Hf at 2.04 to 2.14 Å", "Bader_charge_e": -1.29, "shift_from_the_mean_eV": -0.24}]}], "structure_in_r²SCAN": {"shape": "One Mg lies on a 7-fold site of Hf, with 7 O at 2.03 to 2.29 Å. One Y lies on a 7-fold site of Hf, with 7 O at 2.17 to 2.85 Å. Those two atoms are 3.57 Å apart. Of the host's other atoms, these have drawn together: O–O from 2.79 to 1.50 Å.", "largest_force_eV_per_Å": 0.02, "triplet_above_the_closed_shell_at_this_structure_and_k_point_eV": 3.06, "nearest_and_most_shifted_atoms": {"columns": "atom, x, y and z (Å from the defect's middle), Bader charge (e), and initial-state shift (eV; Hf 4f, Mg 2p, O 1s and Y 3d) from its own site in the perfect crystal, or for one of the defect's own atoms from its reference", "rows": ["Mg1 -0.231 -1.204 1.300 +1.71 +0.48", "Y2 0.231 1.204 -1.300 +2.22 +0.36", "O3 -0.817 -2.537 -0.121 -1.38 -0.66", "O4 1.579 -2.135 1.661 -1.32 -0.60", "O5 1.000 0.466 1.348 -0.75 +1.90", "O6 -1.258 -2.563 2.549 -1.38 -0.42", "O7 1.485 -0.430 -1.975 -1.32 -0.52", "O8 2.089 2.225 -0.836 -1.32 -0.29", "O9 -0.429 2.714 -2.754 -1.36 -0.30", "O10 -1.339 0.019 -0.252 -1.39 -0.81", "O11 0.901 0.084 2.796 -0.77 +2.24", "O12 -1.711 0.144 2.419 -1.37 -0.57", "O13 -0.850 2.786 -0.032 -1.36 -0.33", "O14 -0.889 0.082 -2.982 -1.36 -0.39", "Hf15 -2.350 -3.564 0.900 +2.64 -0.27", "Hf16 -2.775 -1.408 3.503 +2.65 -0.22"]}, "references": {"Mg_Hf(-2)": "One Mg lies on a 7-fold site of Hf, with 7 O at 2.01 to 2.49 Å.", "Y_Hf(-1)": "One Y lies on a 7-fold site of Hf, with 7 O at 2.16 to 2.35 Å."}, "primitive_cell_Å": ["5.1136 0.0000 -0.0068", "0.0000 5.1816 0.0000", "-0.8647 0.0000 5.2237"], "supercell_matrix": [[-1, 2, -1], [1, 2, 1], [2, -1, -1]], "nearest_image_Å": 12.4}, "run_times": ["r²SCAN relaxation in VASP, with core levels and a triplet's single point, 3 runs (144 atoms): 708 to 1,084 s each on 16 vCPUs (AMD EPYC, Intel Xeon).", "r²SCAN relaxation of the perfect cell in VASP, with core levels and Bader charges (144 atoms): 341 s on 16 vCPUs (AMD EPYC).", "r²SCAN single point in VASP, and its Bader charges in critic2, 4 runs (144 atoms): 262 to 445 s each on 16 vCPUs (AMD EPYC, Intel Xeon).", "r²SCAN single points without a core hole and with each, in VASP, from a semilocal warm-up, 4 runs (144 atoms): 500 to 1,368 s each on 16 vCPUs (AMD EPYC, Intel Xeon).", "HSE06 single point without a core hole, in VASP, from a semilocal warm-up, 4 runs (144 atoms): 1,096 to 2,160 s each on 16 vCPUs (AMD EPYC, Intel Xeon).", "HSE06 single point with a core hole, in VASP, from a semilocal warm-up, 7 runs (144 atoms): 1,254 to 2,043 s each on 16 vCPUs (AMD EPYC, Intel Xeon).", "PBEsol single points without a core hole and with each, in VASP, from a semilocal warm-up, 4 runs (144 atoms): 219 to 716 s each on 16 vCPUs (AMD EPYC, Intel Xeon).", "PBEsol single point without a core hole, in VASP, from a semilocal warm-up (144 atoms): 222 s on 16 vCPUs (AMD EPYC)."]}